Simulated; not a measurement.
{"formula": "Ba4LuMn3O12", "space_group": "R-3m", "property": "plasma frequency and Fermi velocity", "method": {"name": "r²SCAN+U (U = 1.7 eV on Mn)", "program": "The DFT code and BoltzTraP2 26.3.1", "known_error": "In our tests on 28 metals, its plasma frequencies missed the measured ones by 13% in the median and were mostly too high, most of all in the magnets Fe and FeSn, at 1.7 and 2.6 times the measured."}, "notes": ["BoltzTraP2 interpolated the bands from 213 irreducible k-points. The sums over the Fermi surface are at 300 K, without spin–orbit coupling. The plasma frequency is Drude's, unscreened. All electrons are taken to have one mean free path λ, which isn't calculated. Correlations that make electrons heavier are left out.", "These figures depend on the U, and this method can leave a real Mott insulator metallic.", "These are the figures of the magnetic order that is given, and can change much with that order.", "The remaining notes are on the crystal's structure and ground state.", "r²SCAN+U can choose the wrong magnetic order, or give one to a crystal that really has none."], "caution": "The crystal's structure or ground state is in some doubt; see the notes after the results.", "structure": {"cell": {"a": 5.785, "c": 28.282}, "sites": [["Ba", "6c", 0, 0, 0.1297], ["Ba", "6c", 0, 0, 0.2845], ["Lu", "3a", 0, 0, 0], ["Mn", "3b", 0, 0, 0.5], ["Mn", "6c", 0, 0, 0.4107], ["O", "18h", 0.1463, 0.8537, 0.4575], ["O", "18h", 0.157, 0.843, 0.6229]], "relaxed_in": "r²SCAN+U (U = 1.7 eV on Mn)", "starting_structure": "a guess, made by putting other elements into another crystal's structure, and relaxing or resizing it with learned potentials"}, "values": {"plasma_frequency_eV": 0.72, "rms_fermi_velocity_1e5_m_per_s": 0.71, "resistivity_times_mean_free_path_1e-16_ohm_m2": 73.8, "lowest_plasma_frequency_eV": 0.4, "highest_plasma_frequency_eV": 0.83, "resistivity_times_mean_free_path_along_best_axis_1e-16_ohm_m2": 55.9, "resistivity_times_mean_free_path_along_worst_axis_1e-16_ohm_m2": 206, "spin_polarisation_of_current_percent": 97}, "ground_state": {"method": "r²SCAN+U", "program": "dft", "energy_above_hull_meV_per_atom": 1, "magnetic_order": "ferrimagnetic", "kind_of_order_is_decided_in_this_method": false}, "notes_on_the_results": {"notes": ["The plasma frequency is 0.83 eV in the ab plane and 0.40 along c, with a root mean square of 0.72.", "The resistivity times λ is 55.9 × 10⁻¹⁶ Ω m² in the ab plane and 206 along c, with a harmonic mean of 73.8.", "The mean plasma frequency is 0.72 eV for the majority spin and 0.08 eV for the minority spin, which add in squares. In these sums the two spins have 0.53 and 0.01 states per eV and atom, with root-mean-square velocities of 0.71 and 0.66 × 10⁵ m/s. With one relaxation time, the current's spin polarisation is 97%, in favour of the majority spin.", "The remaining notes are on the crystal's structure and ground state.", "The magnetic order is undecided, since the lowest states are too close to rank with confidence.", "The ground state's Fermi level lies about 0.3 eV below a gap of about 2.4 eV, with 1 hole between them for every 20 atoms. A functional without exact exchange, or a high symmetry, can spread out a carrier that the real crystal traps.", "The crystal comes out as a metal with its U, which suits insulators: a U favours moments, and an order of charges or orbitals that would open a gap can be missed."]}, "run_times": {"this_property": ["r²SCAN+U single point with band energies, 5 runs (20 atoms, 392 k-points, spin-polarised): from 38 s (bands at 35 k-points) to 3.3 min (bands at 320 k-points) on 16 vCPUs (Intel Xeon), summing to 7.5 min.", "BoltzTraP2, band interpolation and Boltzmann transport, 3 runs (20 atoms, 20 bands): from 5 s (35 irreducible k-points) to 7 s (213 irreducible k-points) on 4 vCPUs (AMD EPYC), summing to 18 s.", "Together these used 2.0 vCPU-hours."]}}